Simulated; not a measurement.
{"formula": "Sc2Hf2O7", "space_group": "C2/m", "property": "Bader charges", "method": {"name": "r²SCAN, with Bader's analysis of the density", "program": "our DFT code", "known_error": "In our tests on over 100 crystals, our DFT code's and VASP's mean charges of an element differed by 0.01 e in the median, and by about 0.3 e at most, in perchlorates, where our DFT code's match a calculation with all the electrons."}, "notes": ["Sites are numbered by element in the order of the structure's list, and are given only where an element's atoms differ by 0.05 e or more.", "A Bader charge is not an oxidation state: in a salt it's usually smaller, and in an alloy it also counts how the atoms share the space.", "Our own script averages the atoms' charges, and gives any maximum of the density on a bond between two like atoms of a non-metal or metalloid to those atoms.", "The values leave out spin–orbit coupling.", "The remaining notes are on the crystal's structure and ground state.", "The gap in r²SCAN is typically 20 to 30% too narrow, by our tests."], "structure": {"cell": {"a": 6.655, "b": 8.94, "c": 5.448, "beta": 100.46}, "sites": [["Sc", "4g", 0, 0.3106, 0], ["Hf", "4i", 0.2584, 0, 0.3964], ["O", "2c", 0, 0, 0.5], ["O", "4i", 0.443, 0, 0.7411], ["O", "8j", 0.2284, 0.1831, 0.1952]], "relaxed_in": "r²SCAN", "starting_structure": "a calculated one from the Alexandria database"}, "values": {"mean_charges_e": {"Sc": 2.14, "Hf": 2.63, "O": -1.36}, "charges_of_unlike_sites_e": {"O1": -1.31, "O2": -1.41, "O3": -1.35}, "mean_basin_volumes_Å3": {"Sc": 9.2, "Hf": 11.4, "O": 16.9}}, "ground_state": {"method": "r²SCAN", "program": "our DFT code", "energy_above_hull_meV_per_atom": 169, "magnetic_order": "none"}, "run_times": {"this_property": ["Our DFT code, r²SCAN single point with Bader charges (11 atoms, 288 k-points): 26 s on 4 vCPUs (AMD EPYC)."]}}